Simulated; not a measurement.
{"formula": "CsFeInH6", "space_group": "P312", "property": "relaxed structure and formation energy", "method": {"name": "r²SCAN", "program": "dft", "known_error": "On compounds other than oxides and halides in our tests, it missed measured formation enthalpies by 0.06 eV per atom and volumes by 1.6% on average. Its competing phases and elements may have used any of our builds. Put on one zero, their energies agreed within 0.13 meV per atom in nine of ten, but about one magnetic run in fifty ended in another state."}, "notes": ["A learned potential took the relaxation's first steps, and DFT finished it. No distortion of lower symmetry was looked for, except any that an order of spins or orbitals brings, so the crystal may be unstable against one.", "The hull is built from a list of measured and predicted phases of these elements, in the same method. Most of those were relaxed by a learned potential and then loosely by DFT, which in a few left the potential's cell as it was.", "In our tests the cohesive energies of 22 transition metals missed by 0.4 eV per atom on average, and a compound carries its elements' errors in proportion.", "The formation energy leaves out zero-point energy, which matters with so much hydrogen.", "Our list of phases has no other structure of this formula, so none was compared.", "The gap in r²SCAN is typically 20 to 30% too narrow, by our tests.", "r²SCAN puts the magnetic metals Cr, Fe and Co too low in energy beside many of their compounds, so this crystal's energy above the hull may be too high."], "values": {"formation_energy_eV_per_atom": -0.072, "energy_above_hull_meV_per_atom": 45, "cohesive_energy_eV_per_atom": 2.49, "band_gap_eV": 1.7, "gap_is_direct": false, "least_direct_gap_eV": 1.76, "density_g_per_cm3": 4.3, "volume_Å3_per_atom": 13.29, "magnetic_order": "none", "dimensions_of_bonding": 3, "is_polar": false, "nearest_neighbours_Å": {"Fe–H": 1.57, "In–H": 2.07, "Cs–H": 2.81}, "neighbours": {"Cs": "6 H at 2.81 Å", "Fe": "6 H at 1.57 Å and 3 In at 2.64 Å [FeH₆ octahedron, angles 84 to 103°]", "In": "6 H at 2.07 Å and 3 Fe at 2.64 Å [InH₆ octahedron, angles 73 to 99°]", "H": "1 Fe at 1.57 Å, 1 In at 2.07 Å and 1 Cs at 2.81 Å"}, "lowest_mixture_of_other_formulas": [{"formula": "CsInH2", "space_group": "Cmcm", "share_of_atoms": 0.444, "formation_energy_eV_per_atom": -0.263, "structure_is_by_analogy": true}, {"formula": "H2", "share_of_atoms": 0.444}, {"formula": "Fe", "share_of_atoms": 0.111}], "energy_above_that_mixture_meV_per_atom": 45}, "structure": {"cell": {"a": 4.571, "c": 6.612}, "sites": [["Cs", "1a", 0, 0, 0], ["Fe", "1d", "1/3", "2/3", 0.5], ["In", "1f", "2/3", "1/3", 0.5], ["H", "6l", 0.0875, 0.3872, 0.3482]], "relaxed_in": "r²SCAN", "before_relaxation": {"source": "a calculated one from the Alexandria database", "space_group": "P312", "cell": {"a": 4.592, "c": 6.593}, "sites": [["Cs", "1a", 0, 0, 0], ["Fe", "1d", "1/3", "2/3", 0.5], ["In", "1f", "2/3", "1/3", 0.5], ["H", "6l", 0.1057, 0.384, 0.3464]]}}, "notes_on_the_results": {"notes": ["Through its 6 H, Fe shares edges with 3 In. Through its 6 H, In shares edges with 3 Fe. That count leaves out Cs.", "The formation energy is relative to bcc Cs, ferromagnetic bcc Fe, tetragonal In and H₂ molecules.", "No moments survive from a start with parallel spins.", "The band gap is indirect, from K to L. The least direct gap lies at a point near k = (0.33, 0.33, 0.19). Here k is in the reciprocal axes of the conventional cell."]}, "run_times": {"relaxation_and_ground_state": ["The learned potential PET-OMat, first guess at the structure, which DFT may not use (9 atoms): 6 s on 4 vCPUs (Intel Xeon).", "r²SCAN single point, 2 runs (9 atoms): 10 s (81 k-points, spin-polarised) and 22 s (384 k-points) on 4 vCPUs (Intel Xeon).", "r²SCAN relaxation (9 atoms, 81 k-points, 7 steps): 13 s on 4 vCPUs (Intel Xeon).", "r²SCAN single point with band energies, 3 runs (9 atoms, 81 k-points): from 7 s (bands at 6 k-points) to 12 s (bands at 88 k-points) on 4 vCPUs (Intel Xeon), summing to 27 s.", "Together these used 5.2 vCPU-minutes."]}}